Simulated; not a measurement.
{"formula": "Ti3O5(OH)2", "space_group": "C2/m", "property": "the gap and the moments in a hybrid functional", "method": {"name": "a hybrid functional, starting from the crystal as relaxed in r²SCAN+rVV10", "program": "dft", "settings": {"hybrid": "r2SCANh"}, "run_in": "r²SCANh", "as_run": ["The DFT code calculated the crystal as relaxed in r²SCAN+rVV10, with no atom moved, in r²SCANh, which has 10% exact exchange at every range, with the rest of exchange and correlation from r²SCAN."], "in_general": "Bands and any moments are made self-consistent in the hybrid from the ground state's magnetic order, with atoms held and without spin–orbit coupling. The less a crystal screens, the more exact exchange it needs. In our tests against 125 nonmagnetic solids' measured gaps, HSE06 was mostly nearer where PBE0 gave under 5 eV, which averaged 0.5 too wide. PBE0 was nearer above. Beyond 6.5 eV both fell short. The DFT code gives the levels and the moments, and our own scripts find the band edges among them."}, "notes": ["The DFT code calculated the crystal as relaxed in r²SCAN+rVV10, with no atom moved, in r²SCANh, which has 10% exact exchange at every range, with the rest of exchange and correlation from r²SCAN."], "structure": {"cell": {"a": 15.793, "b": 3.724, "c": 9.412, "beta": 98.29}, "sites": [["Ti", "4i", 0.1229, 0, 0.349], ["Ti", "4i", 0.1736, 0, 0.0172], ["Ti", "4i", 0.2286, 0, 0.7162], ["O", "4i", 0.0131, 0, 0.3581], ["O", "4i", 0.0779, 0, 0.1165], ["O", "4i", 0.133, 0, 0.8322], ["O", "4i", 0.1695, 0, 0.545], ["O", "4i", 0.2393, 0, 0.244], ["O", "4i", 0.2936, 0, 0.9545], ["O", "4i", 0.3467, 0, 0.6699], ["H", "4i", 0.0163, 0, 0.104], ["H", "4i", 0.044, 0, 0.6983]], "relaxed_in": "r²SCAN+rVV10", "starting_structure": "a calculated one from the Materials Project"}, "values": {"band_gap_by_r²SCANh_in_eV": 4.44}, "notes_on_the_results": {"notes": ["Band gap (r²SCANh): 4.44 eV, indirect, from a point near k = (0.22, 0.13, 0.2) to the zone-boundary point k = (1, 0, 0). The least direct gap is 4.49 eV, at a point near k = (0.3, 0, 0.2). r²SCAN+rVV10's own gap is 3.54 eV, and its least direct gap is 3.59 eV. Here k is in the reciprocal axes of the conventional cell."]}, "run_times": {"this_calculation": ["r²SCANh single point with band energies (24 atoms, 25 k-points, bands at 11 k-points): 25 s on 16 vCPUs (AMD EPYC)."]}}